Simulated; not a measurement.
{"step": "SiClF* → SiF* + Cl*", "face": "hexagonal MoSi₂(10-11)", "about": "Part of a network of reactions for the thermal atomic layer deposition of MoSi2 on itself. The slab was cut from the crystal at rev-vdW-DF2's lattice (a = 4.612, c = 6.600 Å), and is 6.8 Å thick, with its lowest 45% of atoms held and Si outermost. In rev-vdW-DF2 it had the lowest surface energy, by only 0.7%, of 24 endings of 6 low-index faces that aren't polar, each in its smallest cell, at chemical potentials midway between those of the film's equilibria with its two neighbouring solids. In rev-vdW-DF2's tests of this slab with Cl, CO and an adatom, a finer k-mesh than the energies' moved an energy of adsorption by up to 0.02 eV (1.5%), a wider cell (where the site was the same) by 0.02 eV (1.3%), and more held layers by 0.03 eV (2.0%), where the percentages are of those energies' mean size. The solid MoSi2 of a cycle's reactions is the usual form, against which this one's static energy is +0.028 eV an atom in rev-vdW-DF2. The film is taken to be this form of the crystal, though it may grow in another, or be amorphous.", "method": "Plane-wave PAW DFT in our DFT code. rev-vdW-DF2 made the structures and vibrations, from starts that learned potentials proposed, and r²SCAN+rVV10, optB88-vdW and RPBE are single points on those structures. optB88-vdW is close kin to rev-vdW-DF2, so their agreement shows little, and RPBE has no dispersion, so it binds large fragments too weakly. A star marks what is adsorbed. Each fragment is alone in its cell on a clean face, where a film that grows is crowded and rough. Energies are electronic, with no zero-point energy unless they say so. The slab is Mo18Si42, with its lowest 27 atoms held, in a cell of 1.07 nm² by 22.5 Å, with a dipole correction. Its k-mesh is 2×2 shifted for structures and 3×3 for energies, which are extrapolated from a Gaussian smearing of 0.2 eV. Each energy had a search for lower electronic states. rev-vdW-DF2's also tested for a magnet, and the other methods have spin only where it found one. Wavenumbers are with the slab held still, so by the reduced mass the stretch of a bond to one of its atoms is too low, by up to about half where that atom is much the lighter. Reactants and products are each at their lowest found, and apart, from runs that aren't among those timed here. Atoms count as bonded within 1.22 times the sum of their covalent radii plus 0.1 Å, and hollows of different stacking aren't told apart.", "search": "The learned potential PET-MAD began 18 scans and 40 guesses with the bonds half made, and refined the lowest, which it also tried at 24 other places. Another learned potential climbed from 32 copies of the lowest tops. DFT tried 4 of the lowest paths, and a lower one may exist. Moves between sites and conformers are taken to be faster than the step. One calculator jumped between all these structures, which is the likely cause of any warning on its trajectory's energy.", "known_errors": ["Against 15 barriers of small molecules on Ru, Rh, Ir and NiAl, derived from measurements (three are those of functionals that match molecular beams, one of them RPBE), the mean absolute error was 0.41 eV (46% of the mean size) in rev-vdW-DF2, 0.50 (55%) in r²SCAN+rVV10, 0.35 (39%) in optB88-vdW and 0.16 (18%) in RPBE. On average rev-vdW-DF2 put the 7 from the gas 0.56 eV (77%) too low, the 5 splittings on the surface 0.29 eV (31%) too low and the 3 recombinations 0.28 eV (22%) too high. In rev-vdW-DF2, 29 differences between them of over 0.2 eV (0.87 on average) were 58% off, and 86% had the right sign. So rev-vdW-DF2 missed our pass mark (0.2 eV and 25%, with differences under 50% off and 85% right in sign). RPBE met it. Trends between faces are barely tested. No measured case had a halogen, a precursor or a large ligand, or was on Mo or a silicide.", "A random 162 steps were searched again on PET-MAD alone, about three times as hard and from another seed. In rev-vdW-DF2 its top was over 0.1 eV lower (about 14% of a typical barrier) in 24, and that much higher in 11. Only 10 of the lower ones were converged saddles that lead to the products, and those were at most 0.5 eV lower.", "As a test of the program alone, VASP made r²SCAN+rVV10 single points on the same structures for 1099 steps of smaller fragments without spin. Its barriers differed from our DFT code's by a mean 0.004 eV (0.6% of their mean size), and by at most 0.03."], "outcome": "The top is a saddle that was converged on DFT's forces, with a negative curvature along its mode. DFT relaxations from its two sides gave the structures before and after it. Those could stop at 0.05 eV/Å, so either may be a shelf and no true minimum.", "top_above_the_reactants_eV": {"r²SCAN+rVV10": 0.46, "optB88-vdW": 0.48, "RPBE": 0.53}, "reaction_energy_eV": {"rev-vdW-DF2": -0.35, "optB88-vdW": -0.24, "RPBE": -0.2, "signs": "agree"}, "rates": {"about": "By transition-state theory, at kT/h over the highest in free energy of the top and the two sides, with no tunnelling, diffusion or count of equivalent paths. Where two fragments meet, a constant is per site, and is to be multiplied by both coverages. The adsorbate's atoms vibrate harmonically on a rigid slab, with imaginary modes and those under 50 cm⁻¹ raised to that, which understates the entropy of what is loosely bound.", "°C": [200, 300, 400], "forward": {"rev-vdW-DF2_zero_point_change_to_the_top_eV": -0.02, "rev-vdW-DF2_prefactor_over_the_top_at_300_°C_per_s": "2.4e+12", "log10_rate_constant_per_s": {"rev-vdW-DF2": [7.8, 8.6, 9.2], "r²SCAN+rVV10": [7.7, 8.5, 9.1], "optB88-vdW": [7.4, 8.3, 8.9], "RPBE": [6.8, 7.8, 8.5], "range": [1.0, 0.8, 0.7], "range_without_RPBE": [0.4, 0.3, 0.3]}}, "backward": {"rev-vdW-DF2_zero_point_change_to_the_top_eV": -0.01, "rev-vdW-DF2_prefactor_over_the_top_at_300_°C_per_s": "5.8e+12", "log10_rate_constant_per_s": {"rev-vdW-DF2": [4.4, 5.9, 6.9], "r²SCAN+rVV10": [3.3, 5.0, 6.1], "optB88-vdW": [5.1, 6.5, 7.4], "RPBE": [5.0, 6.3, 7.3], "range": [1.8, 1.5, 1.3], "range_without_RPBE": [1.8, 1.5, 1.3]}}}, "in_rev-vdW-DF2": {"apart": {"SiClF*": "Si to 1 Mo and 1 Si", "Cl*": "Cl to 1 Mo and 1 Si", "SiF*": "Si to 2 Mo and 3 Si"}, "along_the_path": {"before": {"eV_against_the_top_on_the_structures_mesh": -0.46, "parting_Si2–Cl3_Å": 2.09, "bonded": "Si to 1 Mo and 1 Si"}, "top": {"eV_against_the_top_on_the_structures_mesh": 0.0, "parting_Si2–Cl3_Å": 2.83, "bonded": "Si to 1 Mo and 2 Si; Cl to 1 Si"}, "after": {"eV_against_the_top_on_the_structures_mesh": -0.26, "parting_Si2–Cl3_Å": 3.9, "bonded": "Si to 1 Mo and 3 Si; Cl to 1 Si"}}, "at_the_top": {"bonds_to_the_slab_Å": {"Si2–Si(s)": [2.34, 2.88], "Si2–Mo(s)": [2.39], "Cl3–Si(s)": [2.19]}, "own_bonds_Å": {"F1–Si2": 1.6}, "bader_charge_e": -0.57, "bader_charges_e": {"F1": -0.86, "Si2": 1.0, "Cl3": -0.71}, "work_function_eV": {"clean": 5.07, "with_it": 5.16}, "d_band_centre_of_the_bonded_atoms_when_clean_eV": -0.1, "largest_move_of_a_slab_atom_Å": 0.84, "wavenumbers_cm-1": "63i 67 99 132 162 232 276 324 854", "structure_Å": "F1 0.00 0.00 2.42; Si2 0.49 0.19 0.90; Cl3 3.00 -0.89 1.61; Mo(s) 0.27 -0.81 -1.25; Si(s) -1.55 0.95 -0.99; Si(s) 1.54 2.18 0.27; Si(s) 2.64 -1.42 -0.48"}}, "notes_on_the_results": {"doubts": ["The top moves an atom of the slab by 0.84 Å, so it doesn't simply lie on the face as that was cut."]}, "run_times": ["a search for a fragment's poses with the learned potential PET-MAD (63 atoms): 456 s on 16 vCPUs (Intel Xeon).", "a search for a step's saddles with the learned potential PET-MAD (63 atoms): 463 s on 16 vCPUs (AMD EPYC).", "rev-vdW-DF2 search for a saddle and its ends in our DFT code, with the learned potential PET-MAD choosing the steps, 2 runs (63 atoms): 292 to 623 s each on 16 vCPUs (AMD EPYC).", "rev-vdW-DF2 relaxation of a slab in our DFT code (60 atoms): 35 s on 16 vCPUs (Intel Xeon).", "rev-vdW-DF2 single point on a slab in our DFT code, with a search for lower electronic states, 3 runs (60 to 63 atoms): 17 to 308 s each on 16 vCPUs (AMD EPYC, Intel Xeon).", "r²SCAN+rVV10 single point on a slab in our DFT code, with a search for lower electronic states, 2 runs (60 to 63 atoms): 61 to 69 s each on 16 vCPUs (AMD EPYC).", "optB88-vdW single point on a slab in our DFT code, with a search for lower electronic states, 2 runs (60 to 63 atoms): 23 to 101 s each on 16 vCPUs (AMD EPYC, Intel Xeon).", "RPBE single point on a slab in our DFT code, with a search for lower electronic states, 2 runs (60 to 63 atoms): 30 to 34 s each on 16 vCPUs (Intel Xeon).", "searches for saddles and their ends with a learned potential, and not DFT (63 atoms): 24 s on one shared H100.", "rev-vdW-DF2 force constants of an adsorbate by finite differences in our DFT code (63 atoms): 135 s on 16 vCPUs (AMD EPYC)."]}